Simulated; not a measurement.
{"formula": "CsZn2CrI8", "space_group": "R-3", "property": "orbital make-up of the electronic states", "method": {"name": "r²SCAN+U+rVV10 (U = 1 eV on Cr), with Löwdin's projections of the states", "program": "our DFT code", "known_error": "In our tests on eleven compounds of Cr to Ni, VASP's U, which acts on other orbitals than our DFT code's, gave the d states 1 to 9 points more of the valence edge, in one made the lowest empty state another band's, and moved the d states' centre up by up to 0.4 eV and the anion's p down by up to 0.6 in the five where those were compared, while another choice of orbitals often changes a share by 10 to 60% of itself."}, "notes": ["Our DFT code projects the states on free atoms' orbitals, made orthogonal by Löwdin's method, and our own script averages over energy, so counts and shares are approximate.", "A shell's centre is the mean energy of the middle 80% of its filled states, over all its element's atoms, and its marks are the means around their 10% and 90% points. Its count includes its share of the bonds, so a formally empty shell has one too.", "In our tests against measurement (in arXiv:1505.05245 and arXiv:2007.11150), r²SCAN put the d states of Zn and Cd 1.6 to 3.2 eV too high.", "Energies are from the valence-band top, and states are counted down to −17 eV. A shell may have gaps between its marks, so its centre is a mean and needn't be a level. Weight in a distant band can pull a mark far out, and the centre too.", "The U lowers the filled states of the shell that it acts on and raises the empty ones, so these figures depend on its size.", "The shares of the highest filled and the lowest empty state are means over any states that are degenerate with them. Those within 0.3 eV can differ, since a flatter band nearby can outweigh that state.", "The rest of the states lies in shells that aren't named, such as most elements' outer s, or in no orbital, as between the atoms. Most metals' empty p shells aren't projected on, so their neighbours' counts and shares take in part of that weight.", "The empty d shell of Cs isn't projected on, so the other atoms' shares take in part of that weight.", "These states are calculated without spin–orbit coupling, which would split Cs 5p and I 5p.", "The remaining notes are on the crystal's structure and ground state.", "In our tests on five chlorides and bromides, the gap in r²SCAN with a U was up to 1.5 eV too narrow.", "With spin–orbit coupling a gap in r²SCAN+U+rVV10 is usually too narrow, so it needn't be nearer the real one than the gap without.", "r²SCAN+U+rVV10 can choose the wrong magnetic order, or give one to a crystal that really has none."], "caution": "The crystal's structure or ground state is in some doubt; see the notes after the results.", "values": {"filled_shells": {"Cs 5p": {"electrons_per_atom": 6.0, "centre_eV": -7.6, "lower_mark_eV": -7.7, "upper_mark_eV": -7.5}, "Zn 3d": {"electrons_per_atom": 10.0, "centre_eV": -6.49, "lower_mark_eV": -6.6, "upper_mark_eV": -6.4}, "Cr 3d": {"electrons_per_atom": 4.7, "centre_eV": -2.74, "lower_mark_eV": -3.9, "upper_mark_eV": -1.5}, "I 5p": {"electrons_per_atom": 5.5, "centre_eV": -1.83, "lower_mark_eV": -4.0, "upper_mark_eV": -0.4}}, "shares_within_0.3_eV_of_the_valence_band_top_percent": {"I 5p": 97, "Cr 3d": 1, "Zn 3d": 1, "the rest": 2}, "shares_within_0.3_eV_of_the_conduction_band_bottom_percent": {"I 5p": 48, "Cr 3d": 46, "the rest": 6}, "shares_of_the_highest_filled_state_percent": {"I 5p": 97, "Cr 3d": 1, "Zn 3d": 1, "the rest": 1}, "shares_of_the_lowest_empty_state_percent": {"Cr 3d": 50, "I 5p": 43, "the rest": 7}, "other_spins_edge_below_the_valence_band_top_eV": 0.0, "other_spins_edge_above_the_conduction_band_bottom_eV": 1.67, "top_and_bottom_have_opposite_spins": false}, "structure": {"cell": {"a": 7.075, "c": 30.651}, "sites": [["Cs", "3a", 0, 0, 0], ["Zn", "6c", 0, 0, 0.2442], ["Cr", "3b", 0, 0, 0.5], ["I", "6c", 0, 0, 0.3271], ["I", "18f", 0.0063, 0.3604, 0.2191]], "relaxed_in": "r²SCAN+U+rVV10 (U = 1 eV on Cr)", "starting_structure": "a calculated one from the Alexandria database"}, "ground_state": {"method": "r²SCAN+U+rVV10", "program": "our DFT code", "energy_above_hull_meV_per_atom": 55, "magnetic_order": "ferromagnetic", "kind_of_order_is_decided_in_this_method": false}, "notes_on_the_results": {"notes": ["The highest energy at which Cs 5p holds most of the states is −7.51 eV, and the next band begins 0.90 eV above that.", "The remaining notes are on the crystal's structure and ground state.", "The crystal's relaxation moved far from the starting structure.", "The magnetic order is undecided, since the lowest states are too close to rank with confidence. The spins lie 7.1 Å or more apart and hardly couple, so they would be paramagnetic at all but the lowest temperatures."]}, "run_times": {"this_property": ["Our DFT code, r²SCAN+U+rVV10 single point with density of states (12 atoms, 5×5×5 k-mesh, 9×9×9 k-mesh for the density of states, spin-polarised): 3.1 min on 16 vCPUs (Intel Xeon)."]}}